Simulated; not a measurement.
{"formula": "VFe4Ga", "space_group": "C2/m", "property": "magnetic ground state among collinear orders", "method": {"name": "r²SCAN", "program": "dft", "known_error": "On metals of V to Ni other than oxides and halides in our tests, it told rightly whether a magnet has a net moment or is an antiferromagnet in 82 of 96, made strong magnets' net moments 14% too large on average, and gave moments to 13 of 22 that have no magnetic order. Its competing phases and elements may have used any of our builds. Put on one zero, their energies agreed within 0.13 meV per atom in nine of ten, but about one magnetic run in fifty ended in another state."}, "notes": ["The moments are spins alone, and a site's is that within a sphere whose radius is about 0.4 of its atom's shortest bond.", "A label such as Fe1 counts that element's sites, in the structure's order.", "Moments that are too large can reverse the polarisation's sign, as they do in iron.", "r²SCAN puts the magnetic metals Cr, Fe and Co too low in energy beside many of their compounds, so one that has been made can seem unstable, most of all where that element is among its competing phases.", "In our tests r²SCAN made most magnetic metals' net moments too large, a few by over half. A weak moment can be several times too large, and even a large one may not be real."], "caution": "Some of these results are doubtful; see the notes after them.", "values": {"magnetic_order": "ferrimagnetic", "kind_of_order_is_decided_in_this_method": true, "net_moment_μB_per_formula_unit": 8.06, "magnetisation_T": 1.27, "site_moments_μB": {"V": -1.47, "Fe1": 2.61, "Fe2": 2.55, "Ga": -0.08}, "spin_polarisation_at_fermi_level_percent": -13, "list_of_orders": [{"order": "the ground state's order (spins opposed in none of the Fe1–Fe2 pairs at 2.46 Å, none of the Fe2–Fe2 pairs at 2.48 Å, all of the Fe2–V pairs at 2.50 Å, none of the Fe1–Fe1 pairs at 2.51 Å and none of the Fe1–Fe2 pairs at 2.90 Å)", "energy_meV_per_magnetic_atom": 0}, {"order": "spins opposed in none of the Fe1–Fe2 pairs at 2.46 Å, none of the Fe2–Fe2 pairs at 2.48 Å, none of the Fe1–Fe1 pairs at 2.51 Å and all of the Fe1–Fe2 pairs at 2.90 Å (no moment on V)", "energy_meV_per_magnetic_atom": 62}, {"order": "spins opposed in none of the Fe1–Fe2 pairs at 2.46 Å, none of the Fe2–Fe2 pairs at 2.48 Å, all of the Fe2–V pairs at 2.50 Å, all of the Fe1–Fe1 pairs at 2.51 Å and none of the Fe1–Fe2 pairs at 2.90 Å", "energy_meV_per_magnetic_atom": 102}, {"order": "spins opposed in all of the Fe1–Fe2 pairs at 2.46 Å, none of the Fe2–Fe2 pairs at 2.48 Å, all of the Fe2–V pairs at 2.50 Å, none of the Fe1–Fe1 pairs at 2.51 Å and all of the Fe1–Fe2 pairs at 2.90 Å (0.2 μB on V)", "energy_meV_per_magnetic_atom": 237}]}, "structure": {"cell": {"a": 8.955, "b": 2.951, "c": 5.895, "beta": 108.7}, "sites": [["V", "2a", 0, 0, 0], ["Fe", "4i", 0.3259, 0, 0.6697], ["Fe", "4i", 0.3322, 0, 0.1615], ["Ga", "2c", 0, 0, 0.5]], "relaxed_in": "r²SCAN", "starting_structure": "a calculated one from the Alexandria database"}, "ground_state": {"method": "r²SCAN", "program": "dft", "energy_above_hull_meV_per_atom": 46}, "notes_on_the_results": {"notes": ["By their coarse meshes of k-points, the list's energies can be several meV off.", "The polarisation is averaged over about 0.1 eV, and is negative since it favours the minority spin.", "Spins are parallel out to 2.48 Å, and opposed in all of the Fe2–V pairs at 2.50 Å and in none of the Fe1–Fe1 pairs at 2.51 Å.", "This is the lowest state found from 33 collinear starts. The list's distances and energies, per V or Fe atom, are from rougher runs with fewer k-points, on the structure relaxed from parallel spins. Some spins of a parallel start turned over by themselves, so there is no relaxed parallel state to compare with. The list leaves out further states, from +158 up."]}}